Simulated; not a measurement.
{"formula": "CaCrF5", "space_group": "C2/c", "property": "lattice thermal conductivity", "of": {"temperature_K": 600}, "method": {"name": "the phonons' Boltzmann equation with three-phonon, four-phonon and isotope scattering but none by spins, and wave-like tunnelling between branches, on forces from r²SCAN+U", "program": "The DFT code, phono3py 4.13 and FourPhonon 1.3, with our own scripts for the force constants", "known_error": "In our tests near 300 K, some in PBEsol, crystals that were too anharmonic for this method or had imaginary modes came out at 0.3 to 4 times the measured value."}, "notes": ["The forces are those of the antiferromagnetic state that was calculated, at 0 K. Heat that the spins carry is left out, and so is their scattering of phonons. That scattering would lower the lattice's part, above all where the spins are disordered. In our test at 300 K, MnF₂, MnO and MnTe, and NiO and Fe₂O₃ with a U, came out at 0.7 to 1.4 times their measured conductivities, but Cr₂O₃ at 3.4 times.", "An element's sites are numbered in the order in which the structure lists them.", "Wavevectors q are in the reciprocal axes of the conventional cell.", "The remaining notes are on the crystal's structure and ground state.", "In our tests on five chlorides and bromides, the gap in r²SCAN with a U was up to 1.5 eV too narrow. We have tested no fluoride, whose gap may be several eV too narrow.", "r²SCAN+U can choose the wrong magnetic order, or give one to a crystal that really has none."], "caution": "Some of these results are doubtful; see the notes after them.", "structure": {"cell": {"a": 8.966, "b": 6.459, "c": 7.535, "beta": 114.91}, "sites": [["Ca", "4e", 0, 0.4554, 0.25], ["Cr", "4a", 0, 0, 0], ["F", "4e", 0, 0.0755, 0.25], ["F", "8f", 0.0124, 0.2933, 0.9712], ["F", "8f", 0.2299, 0.0219, 0.6186]], "relaxed_in": "r²SCAN+U (U = 1 eV on Cr)", "starting_structure": "a measured one from the Crystallography Open Database"}, "values": {"conductivity_W_per_m_K": null}, "ground_state": {"method": "r²SCAN+U", "program": "dft", "energy_above_hull_meV_per_atom": 7, "magnetic_order": "antiferromagnetic"}, "notes_on_the_results": {"notes": ["The conductivity isn't settled, since at 600 K the calculated widths of its phonons are on average 13.4% of their frequencies, and we trust this perturbation theory only up to 8%. Without four-phonon scattering, whose calculated rates are unsure once they are so high, the mean width would be 5.5%. The fitted force constants give no imaginary phonon.", "The solution itself came to 1.59 W/(m K), as a mean over directions. That and the figures below may be far off, and count as no values. In our tests, crystals that were too anharmonic mostly came out at 0.4 to 0.9 times their measured conductivities, but CuI at 4 times. The force constants were fitted to the forces in 100 randomly displaced supercells, with Born charges found by perturbation theory with PBEsol+U, on the crystal as relaxed in that, with a U of 2.8 eV on Cr.", "By direction, the solution came to 1.89 W/(m K) along a, 1.15 along b and 1.73 along c.", "The heat capacity is 2.78 MJ/(m³ K). In displacements as large as classical thermal motion's, the cubic forces are 25% of the harmonic ones. The strongest bonds set that figure, which says little of a loosely held atom. Over all the modes, most of which carry little heat, the phonons' widths are on average 13.4% of their frequencies, and would be 5.5% without four-phonon scattering. Four-phonon collisions make 40% of the scattering of those that carry the heat.", "Half of the heat is carried by phonons below 111 cm⁻¹, and nine tenths below 410, in a spectrum that reaches 701. Half is carried by free paths of over 1.0 nm, in modes that hold 5.4% of the heat capacity. Half is carried by phonons that are faster than 3.0 km/s, and half by those that live longer than 0.38 ps. These medians follow whichever modes still carry the heat, so more scattering can raise them.", "By frequency, in steps of 100 cm⁻¹ from zero, the shares of the heat are 45, 20, 12, 12, 5 and 3%, with 2% above 600. By branch, counted from the lowest at each wavevector, the first 6 carry 18, 10, 6, 5, 5 and 7%, and the other 36 together 48%.", "These are the 8 modes with the largest shares of the heat on this mesh of 630 wavevectors, each with its number of equivalent wavevectors, its frequency, speed and lifetime, and their joint share: branch 1 at q = (0, 1/9, 1/7), ×4, 31 cm⁻¹, 7.5 km/s, 3.6 ps, 4.5%; branch 2 at q = (0, 0, 1/7), ×2, 29 cm⁻¹, 8.1 km/s, 3.5 ps, 3.1%; branch 1 at q = (0, 2/9, 1/7), ×4, 37 cm⁻¹, 6.3 km/s, 3.2 ps, 2.3%; branch 1 at q = (1/5, 1/9, −2/7), ×4, 34 cm⁻¹, 5.8 km/s, 2.6 ps, 1.7%; branch 1 at q = (0, 0, 1/7), ×2, 25 cm⁻¹, 3.6 km/s, 7.8 ps, 1.4%; branch 1 at q = (0, 1/9, 0), ×2, 12 cm⁻¹, 2.0 km/s, 26 ps, 1.2%; branch 2 at q = (1/5, 1/9, 0), ×4, 42 cm⁻¹, 5.9 km/s, 1.3 ps, 1.1%; branch 1 at q = (1/5, 1/9, 0), ×4, 27 cm⁻¹, 3.2 km/s, 4.1 ps, 1.1%. The modes nearest Γ also stand for the longer waves that the mesh misses, so their shares, and those of the lowest frequencies, depend on the mesh. The four-phonon rates are sampled at random, so the lifetime and share of a mode that is scattered mostly that way can be far off.", "It would be 83% higher without four-phonon scattering, the same with one isotope of each element, and 1% lower by relaxation times, which treat every collision as resisting the flow. The rise without four-phonon scattering is more than those collisions' share suggests, partly since it rests on modes with little other scattering, which are sampled coarsely. Tunnelling between modes gives 44% of it, or 0.70 W/(m K), which is left out of the shares of the heat above. Our own correction for the longest sound waves, which phono3py's mesh samples poorly, gives 4% of the conductivity. In grains of 100 nm, whose walls scatter every phonon, it is 1.54 W/(m K), or 97% as much. Of the heat in those grains, tunnelling aside, half is carried below 117 cm⁻¹ and nine tenths below 413, and the lowest three branches carry 31%. With the bulk crystal's tunnelling, the conductivity within such a grain is 1.81 W/(m K) along a, 1.12 along b and 1.71 along c. Tunnelling isn't calculated again for the mean values without four-phonon scattering, with one isotope of each element and in grains, but is held at 0.70 W/(m K).", "By the fitted force constants, the lowest optical mode at Γ is 42 cm⁻¹, with 100% of its kinetic energy on F (54% on F3 and 43% on F2); and the lowest mode of the waves that double the cell, at q = (1/2, 1/2, 0), is 26 cm⁻¹, with 100% of its kinetic energy on F (57% on F3 and 27% on F1). Under 40 cm⁻¹ the fit can be off by tens of cm⁻¹, and can hide a weak instability.", "At 600 K its phonons are strongly damped. Heat then also shifts their frequencies, which is left out, and can change the value by a third or more.", "A separate calculation of its harmonic spectrum, by frozen waves, found no imaginary mode at its own wavevectors."]}, "run_times": {"this_property": ["Drawing of randomly displaced supercells: 2 s on 4 vCPUs (AMD EPYC).", "r²SCAN+U single point, 102 runs (spin-polarised): from 9 s (70 atoms, 2 k-points) to 51 s (70 atoms, 2×2×2 k-mesh) on 16 vCPUs (AMD EPYC), summing to 33 min.", "r²SCAN+U single point, 2 runs (42 atoms, 4 k-points, spin-polarised): 21 to 22 s each on 4 vCPUs (AMD EPYC).", "PBEsol+U single point (14 atoms, 48 k-points, spin-polarised): 10 s on 4 vCPUs (AMD EPYC).", "PBEsol+U single point (14 atoms, 245 k-points, spin-polarised): 17 s on 16 vCPUs (AMD EPYC).", "PBEsol+U relaxation (14 atoms, 48 k-points, spin-polarised, 5 steps): 9 s on 16 vCPUs (AMD EPYC).", "PBEsol+U single point with band energies, 3 runs (14 atoms, 245 k-points, spin-polarised): from 25 s (bands at 51 k-points) to 36 s (bands at 77 k-points) on 16 vCPUs, summing to 93 s.", "PBEsol+U DFPT permittivity and Born charges with their ground state (14 atoms, 75 k-points, spin-polarised): 1.7 min on 16 vCPUs (AMD EPYC).", "phono3py and FourPhonon, phonon Boltzmann transport with three-phonon scattering and randomly sampled four-phonon processes, after a fit of force constants to given forces (14 atoms, 630 three-phonon q-points): 5.1 min on 16 vCPUs (AMD EPYC).", "Together these used 11 vCPU-hours."]}}